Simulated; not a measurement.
{"formula": "Ti6GaP2", "space_group": "P-62m", "property": "optical response and colour of a metal", "method": {"name": "r²SCAN", "program": "dft", "known_error": "In our tests on 21 metals, its reflectance near 633 nm missed the measured one by 4 percentage points in the median, but by 19 to 28 in copper, TiN and AuAl₂, and in an earlier test by 38 in VN."}, "notes": ["The spectrum is that of independent particles, without local fields or spin–orbit coupling. The free electrons' damping isn't calculated, but taken as 0.1 eV. The transitions between bands are smeared by 0.1 eV, and their lifetimes, which would smooth peaks and dips, are left out.", "A reflectance is a flat surface's at normal incidence, and the colour is that of its mirror reflection in daylight. They and ε are means over polarisations. The film is free-standing and has that mean ε, and the sunlight is AM1.5G. The sphere is far smaller than the wavelength, and a value for a range is a mean over photon energy. The dip is the lowest clear local minimum from 390 to 750 nm, and its place is only rough.", "The lowest plasmon is taken as the first energy at which ε₁ rises through zero with an ε₂ under 2, or under 5 if that zero is sharp. The strongest peak of energy loss can lie far higher. Over 8 eV ε₁ often grazes zero, so the plasmon can be many eV wide, and another zero could have counted. Its energy hasn't been tested against measurement."], "values": {"unscreened_plasma_energy_of_free_electrons_eV": 2.3, "least_unscreened_plasma_energy_over_polarisations_eV": 1.75, "polarisation_of_plasmon_and_onset": "along c", "lowest_plasmon_eV": 18.87, "interband_onset_eV": null, "reflectance_percent": {"450 nm": 49, "550 nm": 48, "633 nm": 62, "650 nm": 62}, "permittivity_at_633_nm": {"ε1": -6.4, "ε2": 23}, "dip_in_reflectance": {"wavelength_nm": 510, "reflectance_percent": 40}, "interband_ε2": {"0.5 eV": 43, "0.75 eV": 38, "1 eV": 37, "1.25 eV": 41, "1.5 eV": 35, "2 eV": 22, "3 eV": 17, "5 eV": 7.7}, "plasmonic_quality_−ε1/ε2_at_633_nm": 0.28, "colour_CIELAB": {"L*": 77, "a*": 13, "b*": 4, "C*": 14}, "sunlight_absorbed_by_an_opaque_piece_percent": 43, "daylight_through_a_10_nm_film_percent": 31, "width_of_hyperbolic_range_eV": 0.0, "absorption_of_a_small_sphere_in_water_um2_per_um3": {"400 to 700 nm": 15, "700 to 1350 nm": 3.6}, "mean_interband_ε2_from_800_to_2500_nm": 38}, "structure": {"cell": {"a": 6.722, "c": 3.524}, "sites": [["Ti", "3f", 0.4146, 0, 0], ["Ti", "3g", 0.7381, 0, 0.5], ["Ga", "1a", 0, 0, 0], ["P", "2d", "1/3", "2/3", 0.5]], "relaxed_in": "r²SCAN", "starting_structure": "a calculated one from the Open Quantum Materials Database"}, "ground_state": {"method": "r²SCAN", "program": "dft", "energy_above_hull_meV_per_atom": 47, "magnetic_order": "none"}, "notes_on_the_results": {"notes": ["The free electrons' plasma energy is 2.30 eV (1.7 across c and 3.1 along c). The plasmon is given for light polarised along c, where the crystal conducts best. That polarisation's ε₁ first rises through zero at 0.51 eV, but with an ε₂ of 35 that is too damped to count as a plasmon. The lowest zero that is sharp, or has little loss, is the plasmon at 18.87 eV.", "Up to 8 eV, the mean ε₂ of the transitions between bands has local peaks of 17 at 2.8 eV, 13 at 4.3 eV and 9.0 at 5.9 eV. For light polarised along c, the ε₂ of the transitions between bands is already over 1 at 0.3 eV, the lowest energy that is looked at, so no onset is given. A clear window, in which it stays under 1 just above the plasmon, is looked for only where the plasmon lies under 5 eV.", "Between 0.5 and 5 eV, a small sphere of it in water absorbs with its most prominent peak at 3.88 eV, where its cross-section for each volume is 42 μm² per μm³ and ε is 0.23 + 8.0i for the polarisation that absorbs most. By 5 eV that cross-section has risen further, to 60. The sphere's plasmon needs ε₁ near −3.5 and a small ε₂.", "From 6.86 eV to 7.35 eV, ε₁ is negative for one polarisation and positive for another, and that is the widest of several such stretches. But to count as hyperbolic it has to be larger in size than ε₂ in both, and no such range is 0.05 eV wide. Within that stretch it comes nearest at 7.04 eV, where ε is 0.41 + 6.4i across c and −1.7 + 6.8i along c."]}, "run_times": {"this_property": ["r²SCAN single point with independent-particle optics (9 atoms, 588 k-points, 122 bands, k·p interpolation between the k-points): 63 s on 4 vCPUs (AMD EPYC)."]}}